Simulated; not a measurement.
{"material": "amorphous SiO₂/largely crystalline HfO₂ with an oxide layer of 75% Y and 25% Eu", "family": "dipole layers between amorphous silica and largely crystalline hafnia", "design": {"dopant": "Y", "codopant": "Eu", "share": 25}, "added_cations_1e14_per_cm2": {"Eu": 1.81, "Y": 5.44}, "method": "Learned potentials made this structure. NEP89 quenched the two films, and PET-MAD relaxed them, and then, with every mass set to 25 u, melted the middle of the stack at 5000 K, held it at 3200 K for 4.5 ps, cooled it to 1400 K in 9 ps and then to 100 K, and relaxed it. r²SCAN in VASP at 420 eV (PAW, Γ point, dipole correction) then relaxed it for up to 12 steps, towards 0.12 eV/Å. Atoms tagged 0 stayed where the potentials put them, and those tagged 2 moved as one body. A threshold shift is the vacuum step of a blank, which is the same stack with a layer of HfO₂, less this stack's. The learned potential is poor for open 4f shells, so it melted Y in place of Eu, and only the DFT relaxation tells the two apart. There Eu is trivalent, with its 4f electrons held in the core, so their levels are left out of the gap. Our DFT code has no PAW file of Eu, Gd or Yb with 4f in the core, so VASP calculated these cells. The undoped ones are our DFT code's.", "check_against_measurements": "This method missed its check: for six elements, differences between mean shifts were 0.32 V off, where 0.25 was allowed and predicting no change gives 0.44. That supports a large change's direction, and not its size. The other quantities are unchecked. No measured shift was compared for Eu. Measured with Y alone, in other stacks: −0.14 V for 0.1 nm of its oxide, and −0.22 V for 0.7 nm (Zheng et al., IEEE Transactions on Electron Devices, 2022).", "limits": "There is no silicon channel, gate metal or fixed charge, and the layer was put at the interface by hand. The potentials have no explicit long-range electrostatics. PET-MAD's energies favour large dipoles more than r²SCAN's do, so it probably exaggerates differences between layers. The slab's free faces can set its gap. The melt's height is fixed by an assumed volume for each oxide, which the added thickness mostly repeats.", "note": "This is one small glass. Its step scatters from glass to glass by 0.6 to 1.2 V, depending on the layer, so only the mean of many is a prediction. A state's shares are of its weight inside VASP's PAW spheres, and another division would give other shares.", "zero_of_the_shifts": "The blank only adds HfO₂ to HfO₂, which should shift nothing, yet its vacuum step lies 0.26 ± 0.05 V from that of the stack with no layer, for an unknown cause. So the zero of these shifts is unsure by about that much, and those from the blank were mostly more negative than the measured ones.", "threshold_shift_of_all_cells_V": {"mean": -0.601, "standard_error": 0.073, "cells": 128, "mean_from_the_stack_with_no_layer": -0.336}, "r2SCAN": {"vacuum_step_hafnia_less_silica_eV": -1.087, "slab_gap_eV": 4.261, "highest_filled_state_shares": {"Si": 0.0, "O": 0.91, "Hf": 0.06, "Y": 0.02, "Eu": 0.01}, "lowest_empty_state_shares": {"Si": 0.0, "O": 0.2, "Hf": 0.5, "Y": 0.2, "Eu": 0.1}, "threshold_shift_V": -0.441, "largest_force_left_eV_per_angstrom": 0.112, "dopants": {"Eu": {"effective_coordination_number": 6.1, "oxygen_bond_angstrom": 2.365, "share_of_its_oxygens_on_Si": 0.46, "share_of_its_oxygens_on_Hf": 0.62}, "Y": {"effective_coordination_number": 5.34, "oxygen_bond_angstrom": 2.275, "share_of_its_oxygens_on_Si": 0.47, "share_of_its_oxygens_on_Hf": 0.63}}, "Si_O_Si_bridges": 41, "oxygens_on_one_Si": 14, "O_O_bonds": 0}, "structure_from_the_learned_potentials": {"cell_angstrom": [10.5, 10.5, 29.0], "elements": "Si O O O O O O O O O Si O Si O O Si Si Si O O O O Si O O O O O Si O O Si O O O Si Si O O O O O O O O Si O Si O O Si Si Si O Si Si Si Si O O Si O O Si O O O Si O O Si O O O Hf Hf Hf O O Hf Hf O O O O Hf O O O Hf O O Hf O O O Hf O O Hf Hf Hf O Hf O O O O Hf O Hf O O O Hf Hf O O O O Hf O Hf O Hf O O O O Hf O O O O O O O Hf O O O O Hf Hf O Y O O Y O O Y Eu O O O O O Y Y O O Eu Y", "tags": "10111111100010110000100100100100111111000100100010111111100011001100011121121111111122221112121212122121122122222111212221212212122211211121122211111111111111111111", "positions_angstrom": [[6.405, 3.942, 11.434], [1.604, 3.578, 8.516], [8.921, 1.847, 9.428], [10.311, 4.068, 10.184], [6.191, 4.489, 12.922], [8.384, 9.892, 9.926], [4.112, 0.958, 10.393], [5.513, 4.673, 10.307], [5.077, 9.1, 10.678], [5.848, 6.997, 8.878], [1.526, 3.075, 6.983], [8.261, 9.441, 5.251], [9.049, 3.01, 10.546], [1.726, 1.472, 6.917], [0.178, 8.766, 9.956], [9.51, 8.063, 13.521], [8.939, 3.014, 5.898], [4.393, 4.19, 6.925], [9.164, 0.213, 7.374], [5.529, 4.785, 5.866], [2.726, 9.232, 9.856], [5.599, 0.946, 6.08], [9.341, 0.075, 5.757], [8.938, 5.827, 16.337], [7.541, 5.536, 7.436], [2.897, 3.779, 6.319], [1.116, 1.762, 13.466], [0.413, 10.182, 5.495], [8.28, 0.438, 8.695], [5.84, 7.992, 12.958], [4.138, 5.215, 8.157], [7.196, 8.347, 5.884], [2.351, 4.35, 10.93], [3.329, 8.841, 12.964], [1.243, 1.976, 10.778], [9.857, 5.507, 15.006], [1.532, 8.52, 9.049], [5.108, 0.133, 12.725], [1.435, 9.415, 7.735], [3.192, 10.084, 5.847], [8.231, 4.339, 5.194], [9.47, 2.425, 11.997], [5.116, 2.912, 7.62], [6.744, 0.899, 8.41], [8.435, 6.781, 9.551], [7.1, 5.345, 5.876], [7.702, 2.66, 6.921], [7.386, 6.855, 8.38], [1.409, 6.943, 8.893], [7.171, 6.848, 5.196], [1.351, 3.43, 10.084], [4.831, 5.866, 9.466], [0.334, 1.549, 12.101], [7.896, 4.079, 10.803], [4.141, 9.979, 9.674], [9.591, 9.447, 10.914], [4.828, 9.023, 12.302], [1.708, 10.411, 6.479], [7.702, 8.119, 7.413], [9.097, 1.572, 5.106], [4.833, 1.476, 11.772], [3.352, 5.675, 13.126], [4.488, 10.1, 8.076], [6.295, 1.896, 7.218], [1.425, 6.631, 11.902], [10.309, 0.036, 11.837], [5.653, 8.899, 5.901], [4.717, 10.113, 6.467], [10.487, 3.394, 6.408], [6.142, 2.32, 11.367], [2.771, 5.78, 11.59], [3.776, 6.496, 10.534], [4.76, 5.984, 23.894], [1.133, 4.136, 17.834], [1.89, 9.385, 16.836], [6.199, 9.487, 22.367], [2.149, 7.295, 13.981], [1.178, 0.425, 18.092], [6.47, 4.5, 17.994], [7.224, 0.693, 19.643], [2.4, 7.62, 19.685], [1.18, 5.912, 20.117], [8.464, 8.914, 14.411], [6.472, 5.97, 20.245], [2.319, 5.986, 23.843], [0.949, 2.486, 22.362], [10.011, 9.485, 23.894], [5.084, 0.736, 22.076], [3.792, 4.094, 17.58], [4.977, 5.708, 17.599], [8.864, 1.453, 16.165], [10.333, 7.736, 22.079], [4.384, 2.182, 17.033], [5.086, 7.734, 22.08], [3.909, 0.14, 16.403], [10.335, 4.236, 22.078], [8.369, 10.014, 16.188], [2.319, 2.486, 23.835], [5.789, 7.565, 18.095], [8.865, 4.234, 23.471], [6.202, 2.485, 22.372], [7.408, 4.227, 19.763], [10.011, 5.985, 23.894], [5.279, 9.552, 17.503], [2.829, 8.058, 15.665], [5.085, 4.234, 22.08], [2.36, 0.733, 21.88], [3.568, 6.06, 19.131], [0.95, 5.986, 22.368], [2.319, 9.489, 23.84], [3.613, 4.233, 23.468], [7.57, 2.488, 23.85], [7.613, 4.231, 21.887], [3.486, 2.106, 18.975], [2.412, 4.116, 19.247], [7.135, 7.767, 19.619], [7.612, 0.741, 21.887], [1.27, 9.443, 20.303], [7.612, 7.735, 21.886], [4.76, 9.484, 23.891], [3.613, 0.734, 23.466], [6.511, 2.522, 20.211], [6.199, 5.984, 22.37], [9.085, 0.795, 19.488], [3.614, 7.734, 23.469], [7.569, 9.489, 23.84], [6.269, 9.49, 20.271], [2.363, 4.237, 21.881], [5.833, 2.919, 15.832], [8.864, 7.735, 23.47], [10.013, 2.484, 23.891], [10.333, 0.735, 22.076], [3.428, 9.122, 18.531], [6.378, 9.176, 15.871], [4.76, 2.483, 23.894], [1.245, 2.549, 20.237], [0.52, 8.408, 13.822], [2.138, 0.881, 19.737], [7.57, 5.986, 23.842], [7.653, 9.529, 18.149], [9.69, 3.878, 14.971], [2.362, 7.735, 21.885], [0.95, 9.486, 22.366], [8.865, 0.735, 23.47], [9.168, 8.216, 11.911], [10.333, 6.43, 10.286], [5.877, 0.923, 18.005], [9.068, 6.474, 13.846], [9.99, 9.424, 18.91], [3.952, 2.332, 12.824], [8.989, 7.363, 19.26], [6.701, 7.322, 14.682], [7.943, 3.51, 16.48], [1.407, 0.186, 15.423], [1.143, 7.793, 18.142], [10.06, 9.249, 16.741], [0.906, 5.938, 14.988], [3.041, 2.505, 15.487], [4.543, 4.05, 14.264], [0.688, 2.22, 15.694], [8.929, 4.064, 18.6], [5.264, 5.89, 15.627], [3.103, 0.601, 14.166], [10.294, 5.857, 18.204]]}, "structure_after_r2SCAN": {"cell_angstrom": [10.5, 10.5, 29.0], "elements": "Si O O O O O O O O O Si O Si O O Si Si Si O O O O Si O O O O O Si O O Si O O O Si Si O O O O O O O O Si O Si O O Si Si Si O Si Si Si Si O O Si O O Si O O O Si O O Si O O O Hf Hf Hf O O Hf Hf O O O O Hf O O O Hf O O Hf O O O Hf O O Hf Hf Hf O Hf O O O O Hf O Hf O O O Hf Hf O O O O Hf O Hf O Hf O O O O Hf O O O O O O O Hf O O O O Hf Hf O Y O O Y O O Y Eu O O O O O Y Y O O Eu Y", "tags": "10111111100010110000100100100100111111000100100010111111100011001100011121121111111122221112121212122121122122222111212221212212122211211121122211111111111111111111", "positions_angstrom": [[6.46, 3.921, 11.43], [1.604, 3.578, 8.516], [8.924, 1.835, 9.424], [10.367, 4.001, 10.224], [6.227, 4.446, 12.93], [8.366, 9.849, 9.885], [4.183, 0.893, 10.367], [5.584, 4.65, 10.286], [5.122, 8.999, 10.57], [5.848, 6.997, 8.878], [1.526, 3.075, 6.983], [8.261, 9.441, 5.251], [9.082, 2.971, 10.565], [1.726, 1.472, 6.917], [0.174, 8.707, 9.874], [9.584, 7.813, 13.347], [8.939, 3.014, 5.898], [4.393, 4.19, 6.925], [9.164, 0.213, 7.374], [5.529, 4.785, 5.866], [2.726, 9.2, 9.854], [5.599, 0.946, 6.08], [9.341, 0.075, 5.757], [8.866, 5.621, 15.987], [7.541, 5.536, 7.436], [2.897, 3.779, 6.319], [1.193, 1.597, 13.36], [0.413, 10.182, 5.495], [8.28, 0.438, 8.695], [5.949, 7.811, 12.786], [4.138, 5.215, 8.157], [7.196, 8.347, 5.884], [2.454, 4.175, 10.911], [3.439, 8.682, 12.855], [1.23, 1.842, 10.683], [9.932, 5.278, 14.764], [1.553, 8.48, 9.017], [5.252, -0.004, 12.609], [1.435, 9.415, 7.735], [3.192, 10.084, 5.847], [8.231, 4.339, 5.194], [9.504, 2.33, 11.988], [5.116, 2.912, 7.62], [6.744, 0.899, 8.41], [8.445, 6.751, 9.532], [7.1, 5.345, 5.876], [7.702, 2.66, 6.921], [7.386, 6.855, 8.38], [1.452, 6.901, 8.844], [7.171, 6.848, 5.196], [1.385, 3.329, 10.075], [4.865, 5.836, 9.458], [0.35, 1.416, 12.035], [7.967, 4.075, 10.844], [4.155, 9.919, 9.652], [9.575, 9.347, 10.837], [4.939, 8.876, 12.195], [1.708, 10.411, 6.479], [7.702, 8.119, 7.413], [9.097, 1.572, 5.106], [4.958, 1.381, 11.718], [3.373, 5.543, 13.07], [4.488, 10.1, 8.076], [6.295, 1.896, 7.218], [1.439, 6.458, 11.817], [10.275, -0.078, 11.787], [5.653, 8.899, 5.901], [4.717, 10.113, 6.467], [10.487, 3.394, 6.408], [6.236, 2.285, 11.335], [2.803, 5.636, 11.533], [3.794, 6.421, 10.525], [4.83, 5.737, 23.593], [1.202, 3.882, 17.594], [1.948, 9.174, 16.638], [6.269, 9.24, 22.066], [2.198, 7.143, 13.868], [1.235, 0.251, 17.818], [6.51, 4.182, 17.773], [7.285, 0.449, 19.376], [2.445, 7.389, 19.424], [1.225, 5.663, 19.828], [8.502, 8.554, 14.278], [6.545, 5.711, 19.946], [2.388, 5.739, 23.542], [1.018, 2.239, 22.061], [10.08, 9.239, 23.593], [5.154, 0.49, 21.775], [3.857, 3.851, 17.429], [5.049, 5.448, 17.48], [8.864, 1.163, 15.913], [10.403, 7.489, 21.778], [4.427, 1.929, 16.874], [5.155, 7.488, 21.78], [3.936, -0.095, 16.247], [10.404, 3.99, 21.777], [8.374, 9.736, 15.963], [2.388, 2.239, 23.534], [5.831, 7.322, 17.885], [8.934, 3.987, 23.17], [6.271, 2.239, 22.071], [7.523, 3.984, 19.479], [10.08, 5.738, 23.593], [5.323, 9.288, 17.286], [2.938, 7.869, 15.509], [5.154, 3.988, 21.779], [2.43, 0.486, 21.579], [3.616, 5.834, 18.938], [1.019, 5.74, 22.067], [2.388, 9.242, 23.54], [3.682, 3.986, 23.167], [7.639, 2.241, 23.549], [7.682, 3.984, 21.586], [3.569, 1.836, 18.784], [2.442, 3.896, 19.033], [7.21, 7.522, 19.353], [7.682, 0.494, 21.586], [1.318, 9.207, 20.02], [7.681, 7.488, 21.585], [4.829, 9.238, 23.59], [3.682, 0.487, 23.165], [6.62, 2.282, 19.93], [6.268, 5.737, 22.069], [9.143, 0.543, 19.2], [3.683, 7.487, 23.168], [7.639, 9.242, 23.54], [6.33, 9.244, 19.992], [2.432, 3.99, 21.58], [5.81, 2.651, 15.604], [8.933, 7.488, 23.169], [10.082, 2.237, 23.59], [10.403, 0.488, 21.775], [3.478, 8.887, 18.345], [6.392, 8.886, 15.664], [4.829, 2.236, 23.593], [1.306, 2.307, 19.966], [0.579, 8.236, 13.648], [2.194, 0.635, 19.477], [7.639, 5.74, 23.542], [7.705, 9.253, 17.912], [9.863, 3.65, 14.785], [2.431, 7.488, 21.584], [1.019, 9.239, 22.065], [8.934, 0.488, 23.169], [9.189, 8.071, 11.776], [10.354, 6.352, 10.208], [5.953, 0.662, 17.751], [9.25, 6.18, 13.509], [10.026, 9.16, 18.643], [4.043, 2.208, 12.756], [9.046, 7.083, 18.951], [6.742, 6.979, 14.486], [7.952, 3.251, 16.162], [1.43, -0.073, 15.226], [1.2, 7.573, 17.882], [10.085, 9.027, 16.506], [0.943, 5.83, 14.937], [3.046, 2.284, 15.405], [4.497, 3.869, 14.219], [0.747, 1.946, 15.655], [9.01, 3.857, 18.28], [5.29, 5.642, 15.522], [3.153, 0.39, 13.988], [10.37, 5.635, 17.84]]}, "run_times": ["melt and quench of 2 cells with the learned potential PET-MAD, 64 runs (164 atoms): 2,312 to 5,777 s each on 4 vCPUs (AMD EPYC, Intel Xeon).", "r²SCAN relaxation in VASP, 128 runs (164 atoms): 1,114 to 4,416 s each on 16 vCPUs (AMD EPYC, Intel Xeon).", "HSE06 single point in VASP, 4 runs (164 atoms): 1,417 to 2,151 s each on 16 vCPUs (AMD EPYC)."]}